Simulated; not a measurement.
{"material": "amorphous SiO₂/largely crystalline HfO₂ with an oxide layer of Th, at 3.6×10¹⁴ cations/cm²", "family": "thinner and thicker dipole layers between amorphous silica and largely crystalline hafnia", "design": {"dopant": "Th", "codopant": null, "share": 50, "cations": 4}, "added_cations_1e14_per_cm2": {"Th": 3.63}, "method": "Learned potentials made this structure. NEP89 quenched the two films, and PET-MAD relaxed them, and then, with every mass set to 25 u, melted the middle of the stack at 5000 K, held it at 3200 K for 4.5 ps, cooled it to 1400 K in 9 ps and then to 100 K, and relaxed it. r²SCAN at 500 eV (PAW, Γ point, dipole correction) then relaxed it for up to 12 steps, towards 0.12 eV/Å. Atoms tagged 0 stayed where the potentials put them, and those tagged 2 moved as one body. The undoped stacks' and crystalline oxides' values were calculated beforehand in the DFT code, with the same PAW files. A threshold shift is the vacuum step of a blank, which is the same stack with a layer of HfO₂, less this stack's. The blank's layer has as many cations as this one. What HSE06 adds to the blank is taken from a blank with eight. No cell was tested for whether bonds still join the silica to the hafnia.", "check_against_measurements": "At this dose the method failed its check. With La, Al and Y, mean shifts from the blank were 0.165 V off, where predicting no shift gives 0.166, though the three came out in the measured order. From the stack with no layer, which wasn't the check's zero, they were 0.05 V off. The measured values were interpolated or scaled from other doses, and the other elements and quantities are unchecked at this one. No measured shift was compared for Th.", "limits": "There is no silicon channel, gate metal or fixed charge, and the layer was put at the interface by hand. The potentials have no explicit long-range electrostatics. PET-MAD's energies favour large dipoles more than r²SCAN's do, so it probably exaggerates differences between layers. The slab's free faces can set its gap. The melt's height is fixed by an assumed volume for each oxide, which the added thickness mostly repeats.", "note": "This is one small glass. Its step scatters from glass to glass by 0.6 to 1.2 V, depending on the layer, so only the mean of many is a prediction. A state's shares are as the DFT code divides it among the atoms, and another division would give other shares.", "zero_of_the_shifts": "The blank only adds HfO₂ to HfO₂, which should shift nothing, yet its vacuum step lies 0.21 ± 0.05 V from that of the stack with no layer, for an unknown cause. So the zero of these shifts is unsure by about that much, and those from the blank were mostly more negative than the measured ones.", "threshold_shift_of_all_cells_V": {"mean": -0.391, "standard_error": 0.071, "cells": 128, "mean_from_the_stack_with_no_layer": -0.178}, "r2SCAN": {"vacuum_step_hafnia_less_silica_eV": -0.81, "slab_gap_eV": 4.029, "highest_filled_state_shares": {"Si": 0.0, "O": 0.96, "Hf": 0.04, "Th": 0.0}, "lowest_empty_state_shares": {"Si": 0.0, "O": 0.4, "Hf": 0.59, "Th": 0.01}, "threshold_shift_V": -0.537, "largest_force_left_eV_per_angstrom": 0.099, "dopants": {"Th": {"effective_coordination_number": 5.21, "oxygen_bond_angstrom": 2.311, "share_of_its_oxygens_on_Si": 0.55, "share_of_its_oxygens_on_Hf": 0.59}}, "Si_O_Si_bridges": 39, "oxygens_on_one_Si": 18, "O_O_bonds": 0}, "structure_from_the_learned_potentials": {"cell_angstrom": [10.5, 10.5, 28.0], "elements": "Si O Si O O Si Si O Si O O O O Si O Si O O O O Si O Si O O Si Si Si O O O O Si O O Si O O O Si O O O Si O Si O O O O O O O Si Si O O O O O O O Si Si Si O Si O O Si O O Hf Hf Hf Hf Hf O O O Hf Hf O Hf Hf O O O O O O Hf O O O O O O Hf Hf O Hf O O O O O O Hf O O O Hf O Hf O Hf Hf O O O O O Hf O Hf O O O O O Hf Hf O Hf Hf O O O O O O O O O O O O Th O O Th O Th Th O", "tags": "111100101001000000000101111000010101001010100010101100110001111111110011222122222111221121121212111112121112121222121121221212121221122121112122111111111111", "positions_angstrom": [[7.901, 5.179, 8.664], [1.696, 3.027, 11.016], [2.504, 1.704, 10.516], [1.76, 8.744, 10.131], [0.617, 8.298, 5.683], [5.634, 7.336, 8.363], [0.382, 3.136, 11.973], [6.863, 6.361, 8.813], [1.034, 7.82, 17.054], [8.092, 10.269, 7.759], [0.619, 5.64, 5.818], [5.15, 7.814, 9.827], [3.835, 1.949, 5.192], [0.667, 4.243, 6.648], [4.625, 6.351, 7.537], [8.202, 0.136, 6.164], [4.425, 3.103, 7.434], [7.179, 9.641, 5.353], [0.771, 4.534, 8.247], [8.822, 2.155, 8.393], [4.677, 1.736, 8.272], [10.102, 4.537, 11.758], [8.435, 2.931, 7.026], [7.674, 4.374, 12.798], [6.2, 2.576, 16.886], [4.387, 4.308, 14.327], [3.218, 0.016, 13.098], [1.352, 7.004, 6.279], [7.817, 1.752, 6.042], [5.42, 7.312, 5.191], [9.778, 3.491, 6.326], [0.195, 6.596, 10.184], [3.579, 0.453, 5.835], [9.825, 1.964, 11.518], [2.006, 3.444, 6.216], [7.384, 3.179, 13.815], [9.753, 10.49, 5.684], [1.272, 7.04, 7.912], [9.032, 9.498, 17.151], [5.799, 8.831, 5.757], [4.733, 0.382, 13.66], [2.869, 7.014, 5.73], [1.426, 0.817, 9.716], [7.788, 0.97, 8.807], [6.238, 1.427, 8.596], [0.658, 9.84, 6.18], [8.084, 4.452, 10.103], [2.009, 0.063, 5.626], [9.23, 5.992, 8.19], [0.725, 9.852, 7.789], [7.832, 0.63, 10.422], [9.31, 3.178, 17.673], [3.978, 0.544, 7.413], [3.627, 3.347, 6.038], [1.193, 7.542, 11.099], [9.842, 9.521, 9.875], [5.976, 8.555, 7.35], [4.214, 4.76, 5.439], [7.401, 4.099, 7.549], [3.468, 2.93, 14.29], [3.033, 0.911, 11.793], [3.83, 1.975, 9.632], [8.56, 4.968, 11.587], [0.275, 6.027, 8.692], [8.549, 1.08, 11.878], [4.497, 5.31, 13.103], [0.838, 9.857, 9.384], [8.255, 6.534, 11.681], [4.566, 9.791, 5.274], [4.319, 6.324, 5.934], [8.887, 10.133, 12.536], [5.811, 3.32, 14.312], [7.081, 4.293, 21.277], [9.668, 2.54, 22.376], [4.418, 9.542, 22.368], [5.37, 2.587, 18.768], [9.67, 9.54, 22.373], [8.521, 0.794, 22.801], [5.672, 6.041, 20.793], [2.95, 6.042, 20.988], [1.834, 4.293, 21.28], [3.989, 8.2, 16.321], [1.552, 4.097, 18.977], [9.438, 9.409, 19.145], [9.667, 6.039, 22.375], [5.712, 4.296, 22.752], [3.09, 8.952, 12.782], [0.879, 1.352, 16.882], [0.462, 7.795, 22.742], [6.031, 8.448, 16.88], [8.035, 8.521, 14.758], [1.834, 7.793, 21.272], [0.476, 8.172, 18.527], [8.52, 4.293, 22.804], [6.936, 4.015, 19.036], [0.461, 4.288, 22.75], [2.408, 6.632, 11.566], [1.787, 0.892, 19.203], [7.964, 7.843, 16.652], [1.61, 2.303, 15.119], [4.449, 0.758, 18.612], [7.083, 7.788, 21.274], [6.725, 0.496, 15.371], [2.947, 2.545, 20.992], [6.893, 0.696, 19.091], [7.824, 5.924, 16.672], [1.398, 3.943, 16.181], [0.423, 2.535, 20.794], [2.735, 0.267, 17.559], [8.202, 6.039, 20.982], [2.327, 6.769, 17.067], [5.669, 2.551, 20.792], [7.085, 0.793, 21.274], [2.947, 9.544, 20.98], [2.717, 4.747, 17.345], [5.71, 0.794, 22.741], [5.71, 9.594, 18.695], [6.252, 9.355, 14.19], [8.521, 7.786, 22.801], [6.378, 8.819, 12.292], [8.197, 2.545, 20.987], [3.271, 7.797, 22.799], [3.835, 8.837, 18.26], [4.418, 2.544, 22.378], [9.894, 0.67, 14.834], [1.832, 0.793, 21.274], [1.893, 9.087, 16.381], [3.271, 0.791, 22.799], [7.574, 8.313, 18.963], [0.42, 9.544, 20.788], [5.712, 7.793, 22.745], [7.642, 4.09, 17.196], [4.928, 1.566, 15.387], [3.27, 4.296, 22.809], [4.42, 6.043, 22.378], [0.458, 2.424, 18.653], [5.67, 9.539, 20.785], [2.016, 0.368, 14.158], [9.582, 0.817, 18.892], [3.322, 1.95, 16.572], [0.427, 6.038, 20.795], [4.139, 5.02, 15.766], [0.461, 0.788, 22.748], [8.194, 9.54, 20.992], [7.529, 1.83, 12.891], [8.203, 3.175, 15.202], [0.171, 8.129, 12.243], [4.159, 4.025, 18.468], [8.292, 8.528, 10.982], [10.343, 7.561, 15.984], [0.7, 2.965, 13.518], [4.43, 7.29, 12.016], [4.918, 7.919, 14.51], [8.646, 1.129, 16.552], [0.037, 9.256, 14.228], [4.22, 10.158, 16.052]]}, "structure_after_r2SCAN": {"cell_angstrom": [10.5, 10.5, 28.0], "elements": "Si O Si O O Si Si O Si O O O O Si O Si O O O O Si O Si O O Si Si Si O O O O Si O O Si O O O Si O O O Si O Si O O O O O O O Si Si O O O O O O O Si Si Si O Si O O Si O O Hf Hf Hf Hf Hf O O O Hf Hf O Hf Hf O O O O O O Hf O O O O O O Hf Hf O Hf O O O O O O Hf O O O Hf O Hf O Hf Hf O O O O O Hf O Hf O O O O O Hf Hf O Hf Hf O O O O O O O O O O O O Th O O Th O Th Th O", "tags": "111100101001000000000101111000010101001010100010101100110001111111110011222122222111221121121212111112121112121222121121221212121221122121112122111111111111", "positions_angstrom": [[7.914, 5.172, 8.671], [1.782, 2.907, 11.076], [2.538, 1.578, 10.528], [1.814, 8.675, 10.074], [0.617, 8.298, 5.683], [5.634, 7.336, 8.363], [0.462, 3.023, 12.015], [6.863, 6.361, 8.813], [1.244, 7.455, 16.916], [8.092, 10.269, 7.759], [0.619, 5.64, 5.818], [5.333, 7.899, 9.843], [3.835, 1.949, 5.192], [0.667, 4.243, 6.648], [4.625, 6.351, 7.537], [8.202, 0.136, 6.164], [4.425, 3.103, 7.434], [7.179, 9.641, 5.353], [0.771, 4.534, 8.247], [8.822, 2.155, 8.393], [4.677, 1.736, 8.272], [10.142, 4.394, 11.741], [8.435, 2.931, 7.026], [7.724, 4.304, 12.769], [6.443, 2.315, 16.75], [4.423, 3.942, 14.15], [3.429, -0.232, 12.971], [1.352, 7.004, 6.279], [7.817, 1.752, 6.042], [5.42, 7.312, 5.191], [9.778, 3.491, 6.326], [0.299, 6.502, 10.225], [3.579, 0.453, 5.835], [9.969, 1.786, 11.58], [2.006, 3.444, 6.216], [7.487, 3.039, 13.729], [9.753, 10.49, 5.684], [1.272, 7.04, 7.912], [9.379, 9.264, 16.955], [5.799, 8.831, 5.757], [4.94, 0.144, 13.541], [2.869, 7.014, 5.73], [1.405, 0.722, 9.763], [7.788, 0.97, 8.807], [6.238, 1.427, 8.596], [0.658, 9.84, 6.18], [8.084, 4.424, 10.096], [2.009, 0.063, 5.626], [9.238, 6.012, 8.239], [0.725, 9.852, 7.789], [7.892, 0.583, 10.394], [9.521, 2.846, 17.532], [3.978, 0.544, 7.413], [3.627, 3.347, 6.038], [1.388, 7.43, 11.05], [9.837, 9.326, 9.869], [5.976, 8.555, 7.35], [4.214, 4.76, 5.439], [7.401, 4.099, 7.549], [3.55, 2.551, 14.168], [3.151, 0.717, 11.72], [3.823, 1.94, 9.619], [8.63, 4.92, 11.571], [0.301, 6.019, 8.717], [8.672, 0.906, 11.861], [4.508, 4.894, 12.894], [0.819, 9.761, 9.393], [8.376, 6.502, 11.62], [4.566, 9.791, 5.274], [4.319, 6.324, 5.934], [8.936, 9.91, 12.414], [5.906, 3.069, 14.216], [7.414, 3.984, 21.087], [10.001, 2.231, 22.186], [4.75, 9.233, 22.178], [5.627, 2.284, 18.608], [10.003, 9.23, 22.183], [8.854, 0.484, 22.611], [6.004, 5.732, 20.602], [3.283, 5.733, 20.798], [2.167, 3.984, 21.089], [4.156, 7.768, 16.213], [1.85, 3.815, 18.921], [9.769, 9.176, 18.968], [10.0, 5.73, 22.185], [6.045, 3.986, 22.562], [3.414, 8.718, 12.603], [1.113, 0.783, 16.755], [0.794, 7.486, 22.552], [6.293, 8.163, 16.646], [8.222, 8.315, 14.695], [2.167, 7.484, 21.082], [0.799, 7.916, 18.393], [8.853, 3.984, 22.613], [7.186, 3.716, 18.894], [0.794, 3.979, 22.559], [2.636, 6.473, 11.298], [2.144, 0.63, 19.022], [8.258, 7.558, 16.577], [1.654, 1.843, 14.988], [4.77, 0.423, 18.341], [7.416, 7.479, 21.083], [6.9, 0.221, 15.321], [3.28, 2.236, 20.802], [7.233, 0.36, 18.847], [7.985, 5.665, 16.544], [1.504, 3.287, 16.417], [0.756, 2.226, 20.603], [2.963, -0.13, 17.38], [8.535, 5.73, 20.792], [2.499, 6.374, 16.966], [6.001, 2.242, 20.602], [7.417, 0.484, 21.084], [3.28, 9.234, 20.79], [2.906, 4.366, 17.238], [6.043, 0.485, 22.55], [5.986, 9.288, 18.488], [6.318, 9.017, 14.316], [8.854, 7.476, 22.611], [6.467, 8.548, 12.373], [8.529, 2.235, 20.797], [3.604, 7.487, 22.609], [4.111, 8.476, 18.116], [4.751, 2.235, 22.188], [10.157, 0.615, 14.689], [2.164, 0.483, 21.084], [2.137, 8.652, 16.177], [3.604, 0.482, 22.609], [7.908, 8.018, 18.723], [0.752, 9.235, 20.598], [6.044, 7.484, 22.554], [7.882, 3.836, 17.056], [5.107, 1.288, 15.262], [3.603, 3.987, 22.619], [4.752, 5.734, 22.188], [0.795, 2.14, 18.389], [6.003, 9.229, 20.595], [2.204, 0.036, 14.038], [9.902, 0.569, 18.775], [3.509, 1.554, 16.421], [0.759, 5.729, 20.605], [4.152, 4.68, 15.569], [0.794, 0.479, 22.557], [8.526, 9.231, 20.801], [7.642, 1.7, 12.819], [8.34, 2.994, 15.088], [0.598, 7.95, 12.373], [4.422, 3.72, 18.278], [8.033, 8.452, 10.77], [10.491, 7.172, 15.935], [0.822, 2.917, 13.56], [4.611, 6.973, 12.012], [5.048, 7.438, 14.424], [8.796, 0.867, 16.468], [0.064, 9.037, 14.172], [4.455, 9.727, 15.818]]}, "run_times": ["melt and quench of 2 cells with the learned potential PET-MAD, 64 runs (156 atoms): 2,173 to 4,870 s each on 4 vCPUs (AMD EPYC, Intel Xeon).", "r²SCAN relaxation, 128 runs (156 atoms): 116 to 802 s each on 16 vCPUs (AMD EPYC, Intel Xeon).", "HSE06 single point, 4 runs (156 atoms): 356 to 681 s each on 16 vCPUs (AMD EPYC, Intel Xeon)."]}